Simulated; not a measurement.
{"formula": "Th2PuO6", "space_group": "P-3m1", "property": "magnetic ordering temperature, exchange couplings and magnons", "method": {"name": "r²SCAN+U (U = 1 eV on Pu) fit to collinear orders' energies, with a classical Monte Carlo", "program": "The DFT code and UppASD 6.0.2", "known_error": "Our tests had too few crystals with such spins to give its error."}, "notes": ["These values belong to the calculated collinear order, which may well not be the real one, and another order would have others.", "The couplings are from the energies of collinear orders, with the relaxed crystal held. 14 runs were made, in cells of up to 36 atoms. The k-meshes have 18 to 36 points.", "The Curie–Weiss temperature is much rougher than an ordering temperature, and can have the wrong sign where couplings compete.", "With the same couplings, quantum spins S would have mean-field and Curie–Weiss temperatures (S + 1)/S times as large as these classical ones.", "With a U the couplings and magnons may still be too strong. Classical spins order too low, which can hide that in the temperature.", "The remaining notes are on the crystal's structure and ground state.", "r²SCAN+U can choose the wrong magnetic order, or give one to a crystal that really has none."], "caution": "Some of these results are doubtful; see the notes after them.", "structure": {"cell": {"a": 3.915, "c": 9.608}, "sites": [["Th", "2d", "1/3", "2/3", 0.3296], ["Pu", "1a", 0, 0, 0], ["O", "2c", 0, 0, 0.2446], ["O", "2d", "1/3", "2/3", 0.0763], ["O", "2d", "1/3", "2/3", 0.5847]], "relaxed_in": "r²SCAN+U (U = 1 eV on Pu)", "starting_structure": "a guess, made by putting other elements into another crystal's structure, and relaxing or resizing it with learned potentials"}, "values": {"curie_temperature_K": null}, "ground_state": {"method": "r²SCAN+U", "program": "dft", "energy_above_hull_meV_per_atom": 10, "magnetic_order": "ferromagnetic", "kind_of_order_is_decided_in_this_method": false}, "notes_on_the_results": {"notes": ["Because of the f moments of Pu, none of the figures below is given as a value.", "They are fitted to E = −Σ J e·e over pairs of unit vectors, so a positive J favours parallel spins. There are 4 couplings, out to 9.6 Å, which take in those of longer bonds. The fit misses the energies by 0.00 meV per spin, where those energies span 8.6 meV per spin. The spins are Pu 4.0 μB, by the orders' net moments. Spin–orbit coupling is left out, and the functional describes the f moments of Pu badly, so what follows may be far from the truth.", "The chief couplings in meV, each with the first atom's number of such neighbours: Pu–Pu +2.12 (6 at 3.92 Å), +0.01 (6 at 6.78 Å), +0.03 (6 at 7.83 Å), 0.00 (2 at 9.61 Å).", "All of one atom's couplings add up to: Pu +13.0 meV.", "This order isn't quite stable in the model, but cooling it in UppASD finds nothing that is lower by a thousandth of its energy.", "In a classical Monte Carlo (UppASD) it orders at 25 K, against 50 K in mean field. In one direction its order has next to no stiffness, since its layers or chains are hardly coupled or since couplings cancel, and a lone layer or chain of such spins never quite orders. So the Monte Carlo's figure is only an estimate: the temperature at which the order spreads across the finite sample that was simulated, or across one of its layers. Whether and where the real crystal orders would depend on its anisotropy and on quantum fluctuations, which are left out. The Curie–Weiss temperature is +50 K for these classical spins.", "Magnons, by UppASD's linear spin-wave theory without anisotropy: their band is 9.7 meV wide, and some spins twist almost freely, at least in one direction, so no stiffness is given for the long waves.", "The remaining notes are on the crystal's structure and ground state.", "The ground state's moments on plutonium are the spins alone, without the orbital moments that spin–orbit coupling brings. The real moments on plutonium, and their order, may be quite different, or they may vanish.", "The magnetic order is undecided, since the lowest states are too close to rank with confidence."]}, "run_times": {"this_property": ["r²SCAN+U single point, 6 runs (18 atoms, 36 k-points, spin-polarised): 17 to 30 s each on 4 vCPUs (AMD EPYC), summing to 2.6 min.", "r²SCAN+U single point, 8 runs (36 atoms, spin-polarised): from 29 s (18 k-points) to 54 s (20 k-points) on 16 vCPUs, summing to 5.9 min.", "UppASD, classical Heisenberg Monte Carlo temperature scan with the model's ground state and spin waves (1 spin and 10 couplings per cell, supercells of some thousands of spins): 33 s on 16 vCPUs (AMD EPYC).", "Together these used 1.9 vCPU-hours."]}}